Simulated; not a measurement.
{"formula": "RbLiBr2", "space_group": "Cmcm", "property": "surface energy and band edges", "of": {"face": "(1 3 0)", "termination": "Li, with Rb at 0.67 Å beneath it as cut"}, "method": {"name": "r²SCAN+rVV10 on a slab, with HSE06 for the band edges that are marked so", "program": "dft", "known_error": "In our tests on ten faces, ionisation energies were on average 0.4 eV off in HSE06 and 0.8 in r²SCAN, and up to 1.1 and 1.7 too low (MgO), and seven faces' affinities 0.3 and 0.4 eV off on average, and up to 0.9 and 1.2; the surface energy is untested."}, "notes": ["The cut breaks 8.0 Rb–Br (3.43 to 3.44 Å) and 2.7 Li–Br (2.54 Å) bonds per nm², for the two new faces together.", "The slab is bare and stoichiometric. A learned potential (PET-OMat) chose its cut and starting positions, from which r²SCAN+rVV10 relaxed it, with its middle held. A reconstruction may have been missed.", "The remaining notes are on the crystal's structure and ground state.", "The gap of a halide in r²SCAN+rVV10 is typically 25 to 35% too narrow, by our tests."], "structure": {"cell": {"a": 4.334, "b": 15.041, "c": 7.524}, "sites": [["Rb", "4c", 0, 0.3733, 0.25], ["Li", "4c", 0, 0.1083, 0.25], ["Br", "4a", 0, 0, 0], ["Br", "4c", 0, 0.6962, 0.25]], "relaxed_in": "r²SCAN+rVV10", "starting_structure": "a measured one from the Crystallography Open Database", "slab": {"atoms": 48, "thickness_A": 19.7, "surface_cell": {"a": 7.52, "b": 9.94, "gamma": 90.0}}}, "values": {"surface_energy_J_per_m2": 0.23, "ionisation_energy_eV": 6.12, "electron_affinity_eV": 1.15, "ionisation_energy_hse06_eV": 6.58, "electron_affinity_hse06_eV": 1.02, "gap_at_face_eV": 4.97, "tensile_surface_stress_averaged_over_directions_N_per_m": 0.0, "outer_atoms_move_out_from_slab_middle_A": {"Li": -0.57}}, "ground_state": {"method": "r²SCAN+rVV10", "program": "dft", "energy_above_hull_meV_per_atom": 1, "magnetic_order": "none"}, "run_times": {"this_property": ["The learned potential PET-OMat, first guess at the structure, which DFT may not use (8 atoms): 11 s on 4 vCPUs (AMD EPYC).", "The learned potential PET-OMat, screening and relaxations of candidate slabs, 3 runs (at most 128 atoms): from 68 s (1 face) to 4.2 min (14 faces) on 16 vCPUs, summing to 6.6 min.", "r²SCAN+rVV10 relaxation in a fixed cell, 8 runs (cell with vacuum): from 13 s (32 atoms, 6 k-points, 5 steps) to 76 s (48 atoms, 8 k-points, 7 steps) on 16 vCPUs, summing to 4.1 min.", "r²SCAN+rVV10 single point, 9 runs (cell with vacuum): from 10 s (32 atoms, 9 k-points) to 36 s (48 atoms, 9 k-points) on 16 vCPUs, summing to 2.7 min.", "r²SCAN+rVV10 single point, 7 runs: from 7 s (8 atoms, 72 k-points) to 26 s (32 atoms, 4 k-points, cell with vacuum) on 4 vCPUs (AMD EPYC), summing to 1.9 min.", "r²SCAN+rVV10 single point with band energies, 4 runs (cell with vacuum): from 38 s (48 atoms, 9 k-points, bands at 14 k-points) to 66 s (48 atoms, 9 k-points, bands at 20 k-points) on 16 vCPUs, summing to 3.4 min.", "r²SCAN+rVV10 single point with band energies, 2 runs (8 atoms, bands at 1 k-point): 6 s (36 k-points) and 6 s (45 k-points) on 4 vCPUs (AMD EPYC).", "HSE06 single point, 5 runs: from 7 s (8 atoms, 36 k-points) to 34 s (32 atoms, 4 k-points, cell with vacuum) on 16 vCPUs (AMD EPYC), summing to 2.2 min.", "Together these used 5.2 vCPU-hours.", "These runs were for 4 cuts of its faces together."]}}